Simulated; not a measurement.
{"formula": "Mo3SeCl7", "space_group": "Cm", "property": "Bader charges", "method": {"name": "r²SCAN+U+rVV10 (U = 2.7 eV on Mo), with Bader's analysis of the density", "program": "our DFT code", "known_error": "In our tests on over 100 crystals, our DFT code's and VASP's mean charges of an element differed by 0.01 e in the median, and by about 0.3 e at most, in perchlorates, where our DFT code's match a calculation with all the electrons."}, "notes": ["Sites are numbered by element in the order of the structure's list, and are given only where an element's atoms differ by 0.05 e or more.", "A Bader charge is not an oxidation state: in a salt it's usually smaller, and in an alloy it also counts how the atoms share the space.", "Our own script averages the atoms' charges, and gives any maximum of the density on a bond between two like atoms of a non-metal or metalloid to those atoms.", "The remaining notes are on the crystal's structure and ground state.", "r²SCAN+U+rVV10 can choose the wrong magnetic order, or give one to a crystal that really has none."], "caution": "The crystal's structure or ground state is in some doubt; see the notes after the results.", "structure": {"cell": {"a": 12.433, "b": 6.778, "c": 8.576, "beta": 135.34}, "sites": [["Mo", "2a", 0, 0, 0], ["Mo", "4b", 0.2442, 0.2096, 0.0066], ["Se", "2a", 0.0166, 0, 0.717], ["Cl", "2a", 0.4607, 0, 0.272], ["Cl", "2a", 0.5686, 0, 0.794], ["Cl", "2a", 0.9403, 0, 0.2313], ["Cl", "4b", 0.203, 0.2445, 0.2473], ["Cl", "4b", 0.3001, 0.2425, 0.7821]], "relaxed_in": "r²SCAN+U+rVV10 (U = 2.7 eV on Mo)", "starting_structure": "a calculated one from the Alexandria database"}, "values": {"mean_charges_e": {"Mo": 1.53, "Se": -0.54, "Cl": -0.58}, "charges_of_unlike_sites_e": {"Mo1": 1.62, "Mo2": 1.49, "Cl1": -0.52, "Cl2": -0.59, "Cl3": -0.61, "Cl4": -0.58, "Cl5": -0.58}, "mean_basin_volumes_Å3": {"Mo": 13.8, "Se": 27.7, "Cl": 26.4}}, "ground_state": {"method": "r²SCAN+U+rVV10", "program": "our DFT code", "energy_above_hull_meV_per_atom": 165, "magnetic_order": "antiferromagnetic"}, "notes_on_the_results": {"notes": ["The remaining notes are on the crystal's structure and ground state.", "The crystal's relaxation moved far from the starting structure.", "Started from a learned potential's guess instead, DFT relaxes the crystal into another form, with space group Cm and 24.34 Å³ per atom, which is 151 meV per atom lower.", "Another structure of this formula, one from Alexandria in space group Cm too but with its atoms arranged differently, lies 151 meV per atom below the crystal.", "The gap in r²SCAN+U+rVV10 may be too narrow, but a U on Mo or W can also open a gap in a crystal that is really a metal."]}, "run_times": {"this_property": ["Our DFT code, r²SCAN+U+rVV10 single point with Bader charges (22 atoms, 80 k-points, spin-polarised): 62 s on 16 vCPUs (AMD EPYC)."]}}